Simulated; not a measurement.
{"formula": "Ca8Ni2Ag", "space_group": "P-1", "property": "electric field gradients and quadrupole couplings", "method": {"name": "r²SCAN", "program": "our DFT code", "known_error": "In our tests on 74 crystals, 83 quadrupole couplings of various elements lay typically 10% from the measured ones, and within 25% four times in five, though small ones can be far off."}, "notes": ["The gradients are for atoms at rest. Vzz is the tensor's principal value of largest size. A coupling is the size of eQVzz/h, for the isotope's tabulated quadrupole moment Q (Stone, IAEA, INDC(NDS)-0833, 2021). A site's number counts its element's sites in the structure's order.", "The gradient at Ni is less sure than the known error says. In our repeats of gradients over 0.3 × 10²¹ V/m² that passed our other checks, our DFT code's and VASP's sizes differed by over a quarter at 17 of 48 sites of Ni and 12 of 44 of Ir, against 4% of all others."], "caution": "Some of these results are doubtful; see the notes after them.", "values": {"sites": {"Ca1": {"Vzz_1e21_V_per_m2": -1.73, "asymmetry": 0.27, "Vzz_axis": "at 26° to its shortest bond (to Ni)", "isotope": "43Ca", "quadrupole_coupling_size_MHz": 1.71, "highest_NQR_line_MHz": 0.364}, "Ca2": {"Vzz_1e21_V_per_m2": 1.53, "asymmetry": 0.97, "Vzz_axis": "at 83° to its shortest bond (to Ni)", "isotope": "43Ca", "quadrupole_coupling_size_MHz": 1.51, "highest_NQR_line_MHz": 0.291}, "Ca3": {"Vzz_1e21_V_per_m2": -2.85, "asymmetry": 0.12, "Vzz_axis": "at 24° to its shortest bond (to Ni)", "isotope": "43Ca", "quadrupole_coupling_size_MHz": 2.81, "highest_NQR_line_MHz": 0.601}, "Ca4": {"Vzz_1e21_V_per_m2": -2.16, "asymmetry": 0.63, "Vzz_axis": "at 13° to its shortest bond (to Ni)", "isotope": "43Ca", "quadrupole_coupling_size_MHz": 2.13, "highest_NQR_line_MHz": 0.438}, "Ni": {"Vzz_1e21_V_per_m2": -1.47, "asymmetry": 0.86, "isotope": "61Ni", "quadrupole_coupling_size_MHz": 5.74, "highest_NQR_line_MHz": 3.21}, "Ag": {"Vzz_1e21_V_per_m2": -8.73, "asymmetry": 0.29}}}, "structure": {"cell": {"a": 6.65, "b": 7.282, "c": 7.319, "alpha": 88.75, "beta": 78.64, "gamma": 87.15}, "sites": [["Ca", "2i", 0.1796, 0.2899, 0.5903], ["Ca", "2i", 0.2557, 0.3938, 0.0658], ["Ca", "2i", 0.2817, 0.7723, 0.6977], ["Ca", "2i", 0.3283, 0.885, 0.2133], ["Ni", "2i", 0.4557, 0.5437, 0.3582], ["Ag", "1a", 0, 0, 0]], "relaxed_in": "r²SCAN", "starting_structure": "a calculated one from the Alexandria database"}, "ground_state": {"method": "r²SCAN", "program": "our DFT code", "energy_above_hull_meV_per_atom": 51, "magnetic_order": "none"}, "notes_on_the_results": {"notes": ["At Ni and Ag, a coarser mesh of k-points may change the gradient by up to a quarter, or by 0.04 × 10²¹ V/m² where it is small.", "Where the asymmetry is near 1, Vzz's sign and axis say little."]}, "run_times": {"this_property": ["Our DFT code, r²SCAN single point with electric field gradients, 2 runs (11 atoms): 28 s (280 k-points) and 50 s (560 k-points) on 16 vCPUs (AMD EPYC)."]}}